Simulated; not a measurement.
{"formula": "Co2PtNb4Se12", "space_group": "C2/m", "property": "orbital make-up of the electronic states", "method": {"name": "r²SCAN+rVV10, with Löwdin's projections of the states", "program": "our DFT code", "known_error": "In our tests on 61 crystals, our DFT code and VASP agreed within 0.05 eV on a centre and 1 point on a share nine times in ten, but another choice of orbitals often changes a share by 10 to 60% of itself, and typically moves a centre by 0.1 eV, or by 0.3 for an early metal's d and 0.7 for a metal's p."}, "notes": ["Our DFT code projects the states on free atoms' orbitals, made orthogonal by Löwdin's method, and our own script averages over energy, so counts and shares are approximate.", "A shell's centre is the mean energy of the middle 80% of its filled states, over all its element's atoms, and its marks are the means around their 10% and 90% points. Its count includes its share of the bonds, so a formally empty shell has one too.", "Energies are from the Fermi level, and states are counted down to −12 eV, or −17 for Nb 4d and Se 4p. A shell may have gaps between its marks, so its centre is a mean and needn't be a level. Weight in a distant band can pull a mark far out, and the centre too.", "Densities of states are of both spins, and are converged to about 5%, except beside narrow peaks and in dips. Those at the Fermi level are averaged over about 0.1 eV, so beside a steep edge they take in its tail.", "The rest of the states lies in shells that aren't named, such as most elements' outer s, or in no orbital, as between the atoms. Most metals' empty p shells aren't projected on, so their neighbours' counts and shares take in part of that weight.", "These states are calculated without spin–orbit coupling, which would split Pt 5d and Se 4p."], "caution": "The crystal's structure or ground state is in some doubt; see the notes after the results.", "structure": {"cell": {"a": 13.11, "b": 3.401, "c": 19.231, "beta": 109.13}, "sites": [["Co", "4i", 0.2283, 0, 0.282], ["Pt", "2a", 0, 0, 0], ["Nb", "4i", 0.2585, 0, 0.594], ["Nb", "4i", 0.3789, 0, 0.8512], ["Se", "4i", 0.038, 0, 0.8838], ["Se", "4i", 0.1275, 0, 0.4522], ["Se", "4i", 0.1929, 0, 0.073], ["Se", "4i", 0.1873, 0, 0.7646], ["Se", "4i", 0.3768, 0, 0.3907], ["Se", "4i", 0.4018, 0, 0.7204]], "relaxed_in": "r²SCAN+rVV10", "starting_structure": "a calculated one from the Open Quantum Materials Database"}, "values": {"filled_shells": {"Co 3d": {"electrons_per_atom": 7.8, "centre_eV": -1.93, "lower_mark_eV": -4.1, "upper_mark_eV": -0.8}, "Pt 5d": {"electrons_per_atom": 8.7, "centre_eV": -3.26, "lower_mark_eV": -5.4, "upper_mark_eV": -1.2}, "Nb 4d": {"electrons_per_atom": 4.1, "centre_eV": null, "lower_mark_eV": null, "upper_mark_eV": -0.8}, "Se 4p": {"electrons_per_atom": 4.3, "centre_eV": -3.37, "lower_mark_eV": -5.5, "upper_mark_eV": -1.2}}, "states_at_the_fermi_level_per_eV_per_atom": 0.15, "mean_states_per_eV_per_atom_in_ranges_from_the_fermi_level": {"−1.5 to 0 eV": 0.73, "−0.3 to 0 eV": 0.15, "0 to 0.3 eV": 0.11, "0 to 1.5 eV": 0.4}, "shares_at_the_fermi_level_percent": {"Nb 4d": 40, "Se 4p": 39, "Pt 5d": 13, "Co 3d": 5, "the rest": 3}, "states_at_the_fermi_level_per_eV_per_atom_of_its_element": {"Co 3d": 0.072, "Pt 5d": 0.37, "Nb 4d": 0.28, "Se 4p": 0.091}}, "ground_state": {"method": "r²SCAN+rVV10", "program": "our DFT code", "energy_above_hull_meV_per_atom": 0, "magnetic_order": "none"}, "notes_on_the_results": {"notes": ["Part of Nb 4d lies far down, among the s bands, which pull its lower mark down to −8.7 eV, and can pull its centre too, which comes out at −3.18 eV, so neither is given as a value.", "Within 1.5 eV of the Fermi level the density of states, per eV and atom and averaged over about 0.1 eV, is highest (1.37) at −1.20 eV. Within 1.5 eV of the Fermi level it is lowest (0.093) at +0.20 eV.", "The remaining notes are on the crystal's structure and ground state.", "The ground state's bands, in r²SCAN+rVV10, touch or overlap only slightly, and that functional can close a real gap."]}, "run_times": {"this_property": ["Our DFT code, r²SCAN+rVV10 single point with density of states (19 atoms, 11×11×11 k-mesh, 20×20×20 k-mesh for the density of states): 24 min on 16 vCPUs (Intel Xeon)."]}}